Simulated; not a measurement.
{"formula": "Ca2NiRuSi2", "space_group": "P-4m2", "property": "plasma frequency and Fermi velocity", "method": {"name": "r²SCAN", "program": "The DFT code and BoltzTraP2 26.3.1", "known_error": "In our tests on 28 metals, its plasma frequencies missed the measured ones by 13% in the median and were mostly too high, most of all in the magnets Fe and FeSn, at 1.7 and 2.6 times the measured."}, "notes": ["BoltzTraP2 interpolated the bands from 175 irreducible k-points. The sums over the Fermi surface are at 300 K, without spin–orbit coupling. The plasma frequency is Drude's, unscreened. All electrons are taken to have one mean free path λ, which isn't calculated. Correlations that make electrons heavier are left out."], "structure": {"cell": {"a": 4.032, "c": 6.996}, "sites": [["Ca", "2g", 0, 0.5, 0.328], ["Ni", "1a", 0, 0, 0], ["Ru", "1b", 0.5, 0.5, 0], ["Si", "2g", 0, 0.5, 0.8208]], "relaxed_in": "r²SCAN", "starting_structure": "a calculated one from the Open Quantum Materials Database"}, "values": {"plasma_frequency_eV": 3.57, "rms_fermi_velocity_1e5_m_per_s": 4.18, "resistivity_times_mean_free_path_1e-16_ohm_m2": 16.9, "lowest_plasma_frequency_eV": 3.47, "highest_plasma_frequency_eV": 3.62, "resistivity_times_mean_free_path_along_best_axis_1e-16_ohm_m2": 16.2, "resistivity_times_mean_free_path_along_worst_axis_1e-16_ohm_m2": 18.6}, "ground_state": {"method": "r²SCAN", "program": "dft", "energy_above_hull_meV_per_atom": 23, "magnetic_order": "none"}, "notes_on_the_results": {"notes": ["The plasma frequency is 3.62 eV in the ab plane and 3.47 along c, with a root mean square of 3.57. On their own k-mesh, these sums have 0.53 states per eV and atom at the Fermi level.", "The resistivity times λ is 16.2 × 10⁻¹⁶ Ω m² in the ab plane and 18.6 along c, with a harmonic mean of 16.9."]}, "run_times": {"this_property": ["r²SCAN single point with band energies, 2 runs (6 atoms, 384 k-points): 12 s (bands at 75 k-points) and 12 s (bands at 175 k-points) on 4 vCPUs (AMD EPYC).", "r²SCAN single point with band energies (6 atoms, 384 k-points, bands at 320 k-points): 10 s on 16 vCPUs (AMD EPYC).", "BoltzTraP2, band interpolation and Boltzmann transport, 2 runs (6 atoms, 4 bands): 4 s (75 irreducible k-points) and 4 s (175 irreducible k-points) on 4 vCPUs (AMD EPYC).", "Together these used 4.8 vCPU-minutes."]}}